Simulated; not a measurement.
{"formula": "Ag3Au3Zn10", "space_group": "P-62m", "property": "plasma frequency and Fermi velocity", "method": {"name": "r²SCAN", "program": "The DFT code and BoltzTraP2 26.3.1", "known_error": "In our tests on 28 metals, its plasma frequencies missed the measured ones by 13% in the median and were mostly too high, most of all in the magnets Fe and FeSn, at 1.7 and 2.6 times the measured."}, "notes": ["BoltzTraP2 interpolated the bands from 2964 irreducible k-points. The sums over the Fermi surface are at 300 K, without spin–orbit coupling. The plasma frequency is Drude's, unscreened. All electrons are taken to have one mean free path λ, which isn't calculated. Correlations that make electrons heavier are left out."], "values": {"plasma_frequency_eV": 5.41, "rms_fermi_velocity_1e5_m_per_s": 9.65, "resistivity_times_mean_free_path_1e-16_ohm_m2": 17.1, "lowest_plasma_frequency_eV": 5.03, "highest_plasma_frequency_eV": 6.1, "resistivity_times_mean_free_path_along_best_axis_1e-16_ohm_m2": 13.6, "resistivity_times_mean_free_path_along_worst_axis_1e-16_ohm_m2": 19.6}, "structure": {"cell": {"a": 7.632, "c": 5.079}, "sites": [["Ag", "3f", 0.4003, 0, 0], ["Au", "3g", 0.617, 0, 0.5], ["Zn", "3f", 0.7935, 0, 0], ["Zn", "3g", 0.2461, 0, 0.5], ["Zn", "4h", "1/3", "2/3", 0.2512]], "relaxed_in": "r²SCAN", "starting_structure": "a calculated one from the Alexandria database"}, "ground_state": {"method": "r²SCAN", "program": "dft", "energy_above_hull_meV_per_atom": 82, "magnetic_order": "none"}, "notes_on_the_results": {"notes": ["The plasma frequency is 5.03 eV in the ab plane and 6.10 along c, with a root mean square of 5.41. On their own k-mesh, these sums have 0.19 states per eV and atom at the Fermi level.", "The resistivity times λ is 19.6 × 10⁻¹⁶ Ω m² in the ab plane and 13.6 along c, with a harmonic mean of 17.1."]}, "run_times": {"this_property": ["r²SCAN single point with band energies, 15 runs (16 atoms, 200 k-points): from 22 s (bands at 35 k-points) to 3.7 min (bands at 741 k-points) on 16 vCPUs, summing to 31 min.", "BoltzTraP2, band interpolation and Boltzmann transport, 6 runs (16 atoms): from 10 s (7 bands, 35 irreducible k-points) to 90 s (7 bands, 2,964 irreducible k-points) on 4 vCPUs, summing to 3.0 min.", "Together these used 8.4 vCPU-hours."]}}